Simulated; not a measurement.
{"formula": "Cu2CrS4", "space_group": "I-42m", "property": "lattice thermal conductivity", "of": {"temperature_K": 300}, "method": {"name": "the phonons' Boltzmann equation with three-phonon, four-phonon and isotope scattering, and wave-like tunnelling between branches, on forces from r²SCAN+rVV10", "program": "The DFT code, phono3py 4.13 and FourPhonon 1.3, with our own scripts for the force constants", "known_error": "In our test of r²SCAN+rVV10 near 300 K on 14 crystals of layers or chains, and none of molecules, it was typically a factor of 1.4 from the measured value, and mostly too high."}, "notes": ["The crystal is taken as perfectly ordered, and any mixing of its elements on one kind of site, as in a solid solution, would usually lower the conductivity, and greatly if their masses differ widely.", "The conductivity is a mean over directions, for the perfect lattice as it is at 0 K, whether or not that survives to this temperature.", "The force constants were fitted to the forces in 148 randomly displaced supercells, with Born charges found by perturbation theory with r²SCAN.", "Across weak bonds the value is the least sure: in three layered crystals, other random supercells moved it by 11 to 24%, and the ratio of the best direction to the worst by up to 37%.", "The strongest bonds set the cubic forces' share, which says little of a loosely held atom.", "The carriers' medians are weighted by the heat that each mode carries, and that of the free path needn't be the product of the other two. These medians follow whichever modes still carry the heat, so more scattering can raise them.", "The carriers' speed along a direction is only its part that way, and the figures that name no direction are of the mean.", "Branches are counted from the lowest at each wavevector.", "The phonons' mesh has 1,694 wavevectors, and a listed mode's share of the heat is that of all its equivalent wavevectors together. The modes nearest Γ also stand for the longer waves that the mesh misses, so their shares, and those of the lowest frequencies, depend on the mesh.", "Tunnelling between branches is in the conductivity, and is left out of the shares of the heat and of the medians.", "Wavevectors q are in the reciprocal axes of the conventional cell.", "The remaining notes are on the crystal's structure and ground state.", "r²SCAN+rVV10 puts Cu's and Ag's filled d levels too high, so such a compound's gap is typically 0.6 to 1.1 eV too narrow, and can close."], "structure": {"cell": {"a": 5.217, "c": 9.947}, "sites": [["Cu", "4c", 0, 0.5, 0], ["Cr", "2a", 0, 0, 0], ["S", "8i", 0.2299, 0.2299, 0.1286]], "relaxed_in": "r²SCAN+rVV10", "starting_structure": "a guess, made by putting other elements into another crystal's structure, and relaxing or resizing it with learned potentials"}, "values": {"conductivity_W_per_m_K": 8.6, "conductivity_by_axis_W_per_m_K": {"a": 12, "b": 12, "c": 2.0}, "isotopically_pure_conductivity_W_per_m_K": 8.7, "conductivity_in_100_nm_grains_W_per_m_K": 5.3, "conductivity_by_axis_within_one_100_nm_grain_W_per_m_K": {"a": 7.4, "b": 7.4, "c": 1.0}, "frequency_below_which_heat_is_carried_in_100_nm_grains_cm-1": {"50%": 71, "90%": 155}, "percent_of_heat_by_the_lowest_three_branches_in_100_nm_grains": 56, "lattice_thermal_diffusivity_mm2_per_s": 4.6, "isochoric_heat_capacity_MJ_per_m3_K": 1.86, "heat_carriers": {"median_free_path_nm": 40, "median_speed_km_per_s": 2.7, "median_lifetime_ps": 14, "percent_of_heat_capacity_that_carries_half_the_heat": 2.1}, "heat_carriers_along_the_best_direction": {"median_speed_km_per_s": 2.4, "median_lifetime_ps": 13, "percent_of_heat_capacity_that_carries_half_the_heat": 1.4}, "heat_carriers_along_the_worst_direction": {"median_speed_km_per_s": 1.4, "median_lifetime_ps": 41, "percent_of_heat_capacity_that_carries_half_the_heat": 0.23}, "frequency_below_which_heat_is_carried_cm-1": {"50%": 53, "90%": 138}, "percent_of_heat_by_frequency_cm-1": {"0 to 20": 11, "20 to 40": 22, "40 to 60": 22, "60 to 80": 14, "80 to 100": 8, "100 to 120": 7, "120 to 140": 8, "140 to 160": 4, "over 160": 5}, "percent_of_heat_by_branch": {"1": 14, "2": 27, "3": 28, "4": 7, "5": 6, "6": 13, "7 to 21": 5}, "modes_that_carry_the_most_heat": [{"branch": 2, "at": "q = (1/11, 0, 0)", "equivalent_wavevectors": 4, "frequency_cm-1": 14, "speed_km_per_s": 2.4, "lifetime_ps": 490, "percent_of_heat": 5.0}, {"branch": 3, "at": "q = (1/11, 0, 1/7)", "equivalent_wavevectors": 8, "frequency_cm-1": 34, "speed_km_per_s": 5.2, "lifetime_ps": 61, "percent_of_heat": 4.4}, {"branch": 3, "at": "q = (1/11, 0, 0)", "equivalent_wavevectors": 4, "frequency_cm-1": 33, "speed_km_per_s": 5.4, "lifetime_ps": 69, "percent_of_heat": 3.5}, {"branch": 3, "at": "q = (1/11, 1/11, 1/7)", "equivalent_wavevectors": 8, "frequency_cm-1": 42, "speed_km_per_s": 4.6, "lifetime_ps": 43, "percent_of_heat": 2.3}, {"branch": 3, "at": "q = (1/11, 1/11, 0)", "equivalent_wavevectors": 4, "frequency_cm-1": 41, "speed_km_per_s": 4.8, "lifetime_ps": 56, "percent_of_heat": 1.8}, {"branch": 2, "at": "q = (1/11, 1/11, 1/7)", "equivalent_wavevectors": 8, "frequency_cm-1": 30, "speed_km_per_s": 3.3, "lifetime_ps": 60, "percent_of_heat": 1.6}, {"branch": 2, "at": "q = (1/11, 0, 1/7)", "equivalent_wavevectors": 8, "frequency_cm-1": 17, "speed_km_per_s": 2.2, "lifetime_ps": 110, "percent_of_heat": 1.6}, {"branch": 3, "at": "q = (1/11, 0, 2/7)", "equivalent_wavevectors": 8, "frequency_cm-1": 39, "speed_km_per_s": 4.3, "lifetime_ps": 28, "percent_of_heat": 1.2}], "heat_capacity_weighted_anharmonic_linewidth_percent_of_frequency": 1.3, "cubic_forces_at_classical_thermal_displacements_percent_of_harmonic": 17, "four_phonon_percent_of_heat_carrying_phonons_scattering": 9, "tunnelling_percent_of_conductivity": 2}, "ground_state": {"method": "r²SCAN+rVV10", "program": "dft", "energy_above_hull_meV_per_atom": 146, "magnetic_order": "none"}, "notes_on_the_results": {"notes": ["The conductivity would be 11% higher without four-phonon scattering, and 5% lower in the relaxation-time approximation.", "Our own correction for the longest sound waves, which phono3py's mesh samples poorly, gives 10% of the conductivity.", "The grains' walls are taken to scatter every phonon. The conductivity in grains includes 0.17 W/(m K) of tunnelling, which was calculated again with the walls' scattering added to the modes' widths. The values by axis within one grain include tunnelling.", "By the fitted force constants, the lowest optical mode at Γ is 98 cm⁻¹, with 79% of its kinetic energy on Cu and 21% on S; and the lowest mode of the waves that double the cell, at the zone-boundary point q = (0, 0, 1), is 40 cm⁻¹, moving the atoms mostly perpendicular to c, with 45% of its kinetic energy on Cu, 39% on S and 16% on Cr. A mode can be low because its atoms are heavy, so these shares needn't show which atom is held most loosely.", "A separate calculation of its harmonic spectrum, by frozen waves, found no imaginary mode at its own wavevectors."]}, "run_times": {"this_property": ["Drawing of randomly displaced supercells: 1 s on 4 vCPUs (AMD EPYC).", "r²SCAN+rVV10 single point, 152 runs: from 8 s (21 atoms, 48 k-points) to 35 s (35 atoms, 72 k-points) on 16 vCPUs (AMD EPYC), summing to 42 min.", "r²SCAN DFPT permittivity and Born charges with their ground state (7 atoms, 288 k-points, further k-points of its own for the field's response): 15 s on 16 vCPUs (AMD EPYC).", "phono3py and FourPhonon, phonon Boltzmann transport with three-phonon scattering and randomly sampled four-phonon processes, after a fit of force constants to given forces (7 atoms, 1,694 three-phonon q-points): 4.8 min on 16 vCPUs (AMD EPYC).", "Together these used 12 vCPU-hours."]}}